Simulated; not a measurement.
{"formula": "LaMgH5", "space_group": "Cmcm", "property": "effective masses", "method": {"name": "r²SCAN without spin–orbit coupling or phonons, as the bare bands' conductivity masses, averaged over each edge's carriers at 300 K", "program": "The DFT code and BoltzTraP2 26.3.1", "known_error": "In our tests against HSE06 with spin–orbit coupling, r²SCAN's mean masses were 8% off for the electrons of 12 semiconductors and 13% off for the holes of nine, which were mostly too light."}, "notes": ["A carrier's mass is the harmonic mean over directions.", "The distance to the next band is the least at one k-point, among the states within 0.1 eV of the edge.", "Coordinates of k are in the reciprocal axes of the conventional cell.", "The remaining notes are on the crystal's structure and ground state.", "The gap in r²SCAN is typically 20 to 30% too narrow, by our tests."], "structure": {"cell": {"a": 4.414, "b": 12.598, "c": 4.969}, "sites": [["La", "4c", 0, 0.146, 0.25], ["Mg", "4c", 0, 0.4239, 0.25], ["H", "4c", 0, 0.8541, 0.25], ["H", "8e", 0.2366, 0, 0], ["H", "8f", 0, 0.3165, 0.5164]], "relaxed_in": "r²SCAN", "starting_structure": "a calculated one from the Alexandria database"}, "values": {"electron_mass_mₑ": 0.55, "electron_masses_by_direction_mₑ": {"along c": 0.47, "along a": 0.57, "along b": 0.64}, "electron_density_of_states_mass_mₑ": 0.86, "effective_density_of_conduction_states_at_300_K_per_cm3": 2e+19, "conduction_bottom_at": "near k = (0.26, 0, 0)", "distance_to_the_next_conduction_band_eV": 0.73, "hole_mass_mₑ": 0.63, "hole_masses_by_direction_mₑ": {"along a": 0.48, "along c": 0.53, "along b": 1.3}, "hole_density_of_states_mass_mₑ": 1.0, "effective_density_of_valence_states_at_300_K_per_cm3": 2.5e+19, "valence_top_at": "near k = (0.15, 1, 0)", "distance_to_the_next_valence_band_eV": 0.67}, "ground_state": {"method": "r²SCAN", "program": "dft", "energy_above_hull_meV_per_atom": 19, "magnetic_order": "none"}, "run_times": {"this_property": ["r²SCAN single point with band energies, 3 runs (14 atoms, 72 k-points): from 6 s (bands at 45 k-points) to 8 s (bands at 80 k-points) on 4 vCPUs (Intel Xeon), summing to 21 s.", "r²SCAN single point with band energies, 4 runs (14 atoms, 72 k-points): from 7 s (bands at 233 k-points) to 9 s (bands at 262 k-points) on 16 vCPUs (Intel Xeon), summing to 30 s.", "BoltzTraP2, band interpolation and Boltzmann transport (14 atoms, 4 bands, 588 irreducible k-points): 42 s on 4 vCPUs (AMD EPYC).", "Together these used 12 vCPU-minutes."]}}